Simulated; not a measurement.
{"formula": "PbCu2F6", "space_group": "C2/m", "property": "orbital make-up of the electronic states", "method": {"name": "r²SCAN+U (U = 3 eV on Cu), with Löwdin's projections of the states", "program": "our DFT code", "known_error": "In our tests on eleven compounds of Cr to Ni, VASP's U, which acts on other orbitals than our DFT code's, gave the d states 1 to 9 points more of the valence edge, in one made the lowest empty state another band's, and moved the d states' centre up by up to 0.4 eV and the anion's p down by up to 0.6 in the five where those were compared, while another choice of orbitals often changes a share by 10 to 60% of itself."}, "notes": ["Our DFT code projects the states on free atoms' orbitals, made orthogonal by Löwdin's method, and our own script averages over energy, so counts and shares are approximate.", "A shell's centre is the mean energy of the middle 80% of its filled states, over all its element's atoms, and its marks are the means around their 10% and 90% points. Its count includes its share of the bonds, so a formally empty shell has one too.", "What a shell has below the lowest energy that is counted, as in the 2s bands of N, O and F, is left out, so its count can be short.", "Energies are from the valence-band top, and states are counted down to −12 eV, or −17 for Pb 6s. A shell may have gaps between its marks, so its centre is a mean and needn't be a level. Weight in a distant band can pull a mark far out, and the centre too.", "The U lowers the filled states of the shell that it acts on and raises the empty ones, so these figures depend on its size.", "The shares of the highest filled and the lowest empty state are means over any states that are degenerate with them. Those within 0.3 eV can differ, since a flatter band nearby can outweigh that state.", "The rest of the states lies in shells that aren't named, such as most elements' outer s, or in no orbital, as between the atoms. Most metals' empty p shells aren't projected on, so their neighbours' counts and shares take in part of that weight.", "These states are calculated without spin–orbit coupling, which would split Pb 6p.", "The remaining notes are on the crystal's structure and ground state.", "In our tests on five chlorides and bromides, the gap in r²SCAN with a U was up to 1.5 eV too narrow. We have tested no fluoride, whose gap may be several eV too narrow.", "r²SCAN+U can choose the wrong magnetic order, or give one to a crystal that really has none.", "Where Cu is beyond divalent, the gap and the moments can be false: r²SCAN with a U gave both to LaCuO₃, whose films are paramagnetic metals (Wang et al., arXiv:2504.07369, 2025).", "With a U, an order of the d orbitals can distort a crystal far more than it really does."], "caution": "The crystal's structure or ground state is in some doubt; see the notes after the results.", "structure": {"cell": {"a": 5.634, "b": 8.828, "c": 5.254, "beta": 93.83}, "sites": [["Pb", "2a", 0, 0, 0], ["Cu", "4h", 0, 0.332, 0.5], ["F", "4i", 0.372, 0, 0.2915], ["F", "8j", 0.1638, 0.1862, 0.7136]], "relaxed_in": "r²SCAN+U (U = 3 eV on Cu)", "starting_structure": "a calculated one from the Alexandria database"}, "values": {"filled_shells": {"Pb 6s": {"electrons_per_atom": 1.9, "centre_eV": -4.54, "lower_mark_eV": -6.9, "upper_mark_eV": -0.4}, "Pb 6p": {"electrons_per_atom": 0.6, "centre_eV": -3.68, "lower_mark_eV": -5.5, "upper_mark_eV": -1.6}, "Cu 3d": {"electrons_per_atom": 9.1, "centre_eV": -3.04, "lower_mark_eV": -5.5, "upper_mark_eV": -1.0}, "F 2p": {"electrons_per_atom": 5.7, "centre_eV": -3.23, "lower_mark_eV": -5.3, "upper_mark_eV": -1.3}}, "shares_within_0.3_eV_of_the_valence_band_top_percent": {"F 2p": 51, "Cu 3d": 31, "Pb 6s": 17, "the rest": 2}, "shares_within_0.3_eV_of_the_conduction_band_bottom_percent": {"Cu 3d": 78, "F 2p": 18, "Pb 6p": 2, "the rest": 3}, "shares_of_the_highest_filled_state_percent": {"F 2p": 55, "Pb 6s": 22, "Cu 3d": 22, "the rest": 1}, "shares_of_the_lowest_empty_state_percent": {"Cu 3d": 78, "F 2p": 16, "Pb 6p": 3, "the rest": 3}}, "ground_state": {"method": "r²SCAN+U", "program": "our DFT code", "energy_above_hull_meV_per_atom": 26, "magnetic_order": "antiferromagnetic"}, "notes_on_the_results": {"notes": ["The remaining notes are on the crystal's structure and ground state.", "The crystal's relaxation began in space group P-31m with 9 atoms in the primitive cell, and didn't keep that symmetry.", "The electrons with a U may settle in several states, and this is the lowest that a search found in this cell."]}, "run_times": {"this_property": ["Our DFT code, r²SCAN+U single point with density of states (9 atoms, 180 k-points, 1,584-point k-mesh for the density of states, spin-polarised): 96 s on 16 vCPUs (Intel Xeon)."]}}